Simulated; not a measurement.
{"formula": "La2Ti2O7", "space_group": "P2_1", "property": "relaxed structure and ground state", "method": {"name": "LDA", "program": "dft", "in_general": "The crystal is relaxed with density functional theory in a plane-wave PAW code, using LDA, the local density approximation, with spin. DFT starts from a learned potential's guess (PET-MAD or PET-OMat) where that lies near the starting structure, and from the starting structure too where the guess goes far. A few collinear magnetic orders are tried wherever a moment survives, and the relaxation keeps the starting symmetry unless such an order lowers it. All this is at 0 K, for perfectly ordered crystals, without zero-point energy, spin–orbit coupling, a Hubbard U or long-range dispersion forces.", "caveats": ["Its PAW files were made for PBE, and in tests two programs' LDA formation energies typically differed by 0.01 eV per atom, and by 0.02 in oxides."]}, "structure": {"cell": {"a": 7.696, "b": 5.459, "c": 12.843, "beta": 98.64}, "sites": [["La", "2a", 0.1472, 0, 0.0818], ["La", "2a", 0.2265, 0.5812, 0.4017], ["La", "2a", 0.2794, 0.0879, 0.6153], ["La", "2a", 0.3504, 0.546, 0.8901], ["Ti", "2a", 0.0313, 0.5763, 0.6181], ["Ti", "2a", 0.0778, 0.0529, 0.8224], ["Ti", "2a", 0.4176, 0.549, 0.1738], ["Ti", "2a", 0.4726, 0.0777, 0.3802], ["O", "2a", 0.032, 0.3156, 0.5165], ["O", "2a", 0.03, 0.8862, 0.6861], ["O", "2a", 0.0872, 0.79, 0.9101], ["O", "2a", 0.1058, 0.373, 0.7267], ["O", "2a", 0.1218, 0.274, 0.931], ["O", "2a", 0.1744, 0.6291, 0.1965], ["O", "2a", 0.2234, 0.0403, 0.3929], ["O", "2a", 0.2732, 0.6483, 0.5927], ["O", "2a", 0.3274, 0.0085, 0.8089], ["O", "2a", 0.3829, 0.2762, 0.0997], ["O", "2a", 0.4032, 0.7649, 0.0603], ["O", "2a", 0.4384, 0.3906, 0.315], ["O", "2a", 0.4769, 0.3153, 0.5182], ["O", "2a", 0.4918, 0.8796, 0.27]], "relaxed_in": "LDA", "starting_structure": "a measured one from the Crystallography Open Database", "before_relaxation": {"space_group": "P2_1", "cell": {"a": 7.8, "b": 5.546, "c": 13.011, "beta": 98.6}, "sites": [["La", "2a", 0.1475, 0, 0.0836], ["La", "2a", 0.2259, 0.587, 0.4007], ["La", "2a", 0.2789, 0.0913, 0.6138], ["La", "2a", 0.3502, 0.5387, 0.8909], ["Ti", "2a", 0.032, 0.5783, 0.6191], ["Ti", "2a", 0.078, 0.0467, 0.8228], ["Ti", "2a", 0.4167, 0.5438, 0.1737], ["Ti", "2a", 0.4729, 0.0815, 0.38], ["O", "2a", 0.03, 0.3173, 0.516], ["O", "2a", 0.033, 0.8813, 0.687], ["O", "2a", 0.089, 0.7873, 0.909], ["O", "2a", 0.098, 0.3723, 0.726], ["O", "2a", 0.121, 0.2633, 0.932], ["O", "2a", 0.175, 0.6203, 0.2], ["O", "2a", 0.224, 0.0423, 0.391], ["O", "2a", 0.275, 0.6433, 0.59], ["O", "2a", 0.327, 0.0183, 0.812], ["O", "2a", 0.387, 0.2723, 0.102], ["O", "2a", 0.401, 0.7523, 0.06], ["O", "2a", 0.441, 0.3863, 0.311], ["O", "2a", 0.479, 0.3153, 0.52], ["O", "2a", 0.483, 0.8783, 0.271]]}}, "values": {"volume_Å3_per_atom": 12.12, "density_g_per_cm3": 6.05, "formation_energy_eV_per_atom": -3.7, "band_gap_eV": 2.81, "least_direct_gap_eV": 2.84, "magnetic_order": "none"}, "measured": ["Measured at an unlisted temperature: a = 7.800 Å, b = 5.546 Å, c = 13.011 Å and β = 98.60° (Gasperin, Acta Crystallographica B, 1975; COD 1001022). The relaxed volume is 4.2% smaller. In the measured cell, the relaxed fractional coordinates put every atom within 0.08 Å of its measured place."], "notes_on_the_results": {"notes": ["Relaxed La₂Ti₂O₇: space group P2_1, 44 atoms in the primitive cell, 12.12 Å³ per atom, 6.05 g/cm³", "Neighbours: La1 has 7 O at 2.34 to 2.49 Å. La2 has 10 O at 2.35 to 2.96 Å [2 more O at 3.24 to 3.27 Å]. La3 has 9 O at 2.42 to 2.84 Å [3 more O at 3.07 to 3.10 Å]. La4 has 10 O at 2.39 to 3.11 Å. Ti1, Ti2, Ti3 and Ti4 have 6 O at 1.77 to 2.21 Å [TiO₆ octahedron, uneven bonds, angles 79 to 102°]. O1 and O13 have 2 Ti (1 at 1.93 to 1.94 and 1 at 2.16 to 2.19 Å) (164° apart) and 3 La at 2.44 to 2.71 Å. O2, O6, O8, O9 and O12 have 2 Ti at 1.90 to 1.99 Å (141 to 162° apart) and 2 La at 2.35 to 2.73 Å. O3, O5 and O11 have 1 Ti at 1.82 to 1.86 Å and 3 La at 2.39 to 2.47 Å. O4 and O14 have 2 Ti (1 at 1.80 to 1.81 and 1 at 2.17 to 2.21 Å) (152° apart) and 2 La at 2.61 to 2.77 Å. O7 has 2 Ti at 1.95 and 1.96 Å (165° apart) and 3 La (1 at 2.51, 1 at 2.84 and 1 at 2.96 Å). O10 has 1 Ti at 1.77 Å and 3 La (1 at 2.34, 1 at 2.39 and 1 at 3.05 Å). The shortest La–Ti distance is 3.28 Å, Ti–Ti 3.67 Å and La–La 3.82 Å.", "Formation energy: −3.700 eV per atom, from double hcp La (space group P6_3/mmc), ω-Ti (space group P6/mmm; LDA puts this form 24 meV per atom lower than hcp Ti) and O₂ molecules.", "Magnetism: no moments survive from a start with parallel spins.", "Band gap (LDA): 2.81 eV, indirect, from a point near k = (0, 0.17, 0) to Γ. At their nearest, the two edges' k-points lie 0.19 Å⁻¹ apart. The least direct gap is 2.84 eV, at Γ. Here k is in the reciprocal axes of the conventional cell."]}, "run_times": {"this_calculation": ["The learned potential PET-MAD, first guess at the structure, which DFT may not use (44 atoms): 22 s on 4 vCPUs (AMD EPYC).", "LDA single point, 2 runs (44 atoms): 20 s (18 k-points, spin-polarised) and 50 s (80 k-points) on 16 vCPUs (AMD EPYC).", "LDA relaxation (44 atoms, 18 k-points, 8 steps): 25 s on 16 vCPUs (AMD EPYC).", "LDA single point with band energies, 2 runs (44 atoms, 18 k-points): 21 s (bands at 15 k-points) and 43 s (bands at 72 k-points) on 16 vCPUs (Intel Xeon).", "Together these used 44 vCPU-minutes."]}}